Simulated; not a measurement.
{"formula": "CuAlS2", "space_group": "I-42d", "property": "the elastic constants, and the bulk, shear and Young's moduli", "method": {"name": "small strains, starting from the crystal as relaxed in r²SCAN", "program": "our DFT code", "run_in": "r²SCAN", "as_run": ["Our DFT code strained the relaxed crystal, in r²SCAN."], "in_general": "The cell is strained slightly along each independent direction, its atoms are relaxed, and the elastic constants are read from the stresses, in the ground state's own method and magnetic order. The moduli are Hill's means for a dense polycrystal at 0 K. They say how a perfect crystal gives at first, and nothing of when it yields or breaks. Our DFT code, VASP or ABINIT gives the forces and stresses, and our own scripts fit the constants to them. Outside our DFT code they also relax the atoms, and they correct VASP's stress for its cutoff."}, "notes": ["Our DFT code strained the relaxed crystal, in r²SCAN."], "values": {"bulk_modulus_in_GPa": 88, "shear_modulus_in_GPa": 38, "Young's_modulus_in_GPa": 100}, "structure": {"cell": {"a": 5.294, "c": 10.478}, "sites": [["Cu", "4a", 0, 0, 0], ["Al", "4b", 0, 0, 0.5], ["S", "8d", 0.2568, 0.25, 0.125]], "relaxed_in": "r²SCAN", "starting_structure": "a measured one from the Crystallography Open Database"}, "notes_on_the_results": {"notes": ["Elastic constants in GPa (atoms relaxed under strains of about 1%, x along a and y in the plane of a and b): C₁₁ = 118, C₁₂ = 69.9, C₁₃ = 73.7, C₃₃ = 124, C₄₄ = 52.9, C₆₆ = 52.1.", "A polycrystal, by Hill's mean: bulk modulus 88.3 GPa, shear modulus 38.3 GPa, Young's modulus 100 GPa, Poisson's ratio 0.31."]}, "run_times": {"this_calculation": ["Our DFT code, r²SCAN relaxation in a fixed cell for the elastic constants, 2 runs (8 atoms, 147 k-points, 5 steps): 15 to 17 s each on 16 vCPUs.", "Our DFT code, r²SCAN relaxation in a fixed cell for the elastic constants, 2 runs (8 atoms, 147 k-points, 5 steps): 55 to 56 s each on 4 vCPUs (AMD EPYC).", "Together these used 16 vCPU-minutes."]}}